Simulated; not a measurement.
{"step": "Al(CH3)3* → Al(CH3)2* + CH3*", "covered_by": "N(CH3)2*, 5 in the cell, or 4.3 a nm²", "face": "Al₃Sc(111)", "about": "Part of a network of reactions for the thermal atomic layer deposition of Al3Sc on itself. The slab was cut from the crystal at rev-vdW-DF2's lattice (a = 4.094 Å), and is 7.3 Å thick, with its lowest 50% of atoms held and Al and Sc outermost. In rev-vdW-DF2 it had the lowest surface energy of 9 endings of 5 low-index faces that aren't polar, each in its smallest cell, at chemical potentials midway between those of the film's equilibria with its two neighbouring solids. In rev-vdW-DF2's tests of this slab with Cl, CO and an adatom, a finer k-mesh than the energies' moved an energy of adsorption by up to 0.03 eV (2.3%), a wider cell (where the site was the same) by 0.04 eV (2.8%), and more held layers by 0.11 eV (7.6%), where the percentages are of those energies' mean size.", "method": "Plane-wave PAW DFT in our DFT code. rev-vdW-DF2 made the structures and vibrations, from starts that learned potentials proposed, and r²SCAN+rVV10, optB88-vdW and RPBE are single points on those structures. optB88-vdW is close kin to rev-vdW-DF2, so their agreement shows little. RPBE has no dispersion, so it binds large fragments too weakly, to the slab and to each other. A star marks what is adsorbed. Energies are electronic, with no zero-point energy unless they say so. PET-MAD ran with D3 dispersion. The slab is Al48Sc16, with its lowest 32 atoms held, in a cell of 1.16 nm² by 27.5 Å, with a dipole correction. Its k-mesh is 2×2 shifted for structures and 3×3 shifted for energies, which are extrapolated from a Gaussian smearing of 0.2 eV. Each energy had a search for lower electronic states. rev-vdW-DF2's also tested for a magnet, and the other methods have spin only where it found one. In a bond or a structure the slab's atoms are marked (s) and the layer's (l), and z is from the slab's highest atom under the layer alone. Atoms count as bonded within 1.22 times the sum of their covalent radii plus 0.1 Å, and hollows of different stacking aren't told apart. Wavenumbers are with the slab held still, so by the reduced mass the stretch of a bond to one of its atoms is too low, by up to about half where that atom is much the lighter. The layer is held still too, so the stretch of a heavy atom's bond to one of its light atoms can be several times too low. The layer's copies are spectators, and whatever the equation names is added to them. Every structure has that same count, which stay whole on the slab but are arranged anew, and its energy is taken against the layer alone, as its own search arranged it, which needn't be the lowest way. What is added can squeeze the spectators into the rest of a small cell, which can cost more than on a wide face at this coverage. Only a metal atom that is added, bare or in a complex, may bond to spectators, and not if one of its ligands is their like. Any other bond to one counts as another species, and so as another step. Whether such a layer would form, or last at a process's temperature, isn't tested here. Each reactant and product is at its lowest found, in a cell of its own with the whole layer. But Al(CH3)3* was sought by landing the free molecule, so a lower form may lie behind a barrier. A path may pass through such a form, and the values still count from the given one.", "the_layer_alone_in_rev-vdW-DF2": {"copies_by_their_bonds": {"N to 1 Al and 1 Sc": 4, "N to 1 Sc": 1}}, "search": "The learned potential PET-MAD began 18 scans and 40 guesses with the bonds half made, tried tops in 112 further arrangements of the spectators, and refined the lowest. DFT tried 2 of its lowest paths, and a lower one may exist. Moves between sites, of the spectators too, are taken to be faster than the step.", "known_errors": ["Against 15 barriers of small molecules on Ru, Rh, Ir and NiAl, derived from measurements (three are those of functionals that match molecular beams, one of them RPBE), the mean absolute error was 0.41 eV (46% of the mean size) in rev-vdW-DF2, 0.50 (55%) in r²SCAN+rVV10, 0.35 (39%) in optB88-vdW and 0.16 (18%) in RPBE. On average rev-vdW-DF2 put the 7 from the gas 0.56 eV (77%) too low, the 5 splittings on the surface 0.29 eV (31%) too low and the 3 recombinations 0.28 eV (22%) too high. In rev-vdW-DF2, 29 differences between them of over 0.2 eV (0.87 on average) were 58% off, and 86% had the right sign. So rev-vdW-DF2 missed our pass mark (0.2 eV and 25%, with differences under 50% off and 85% right in sign). RPBE met it. Trends between faces are barely tested. No measured case had a halogen, a precursor or a large ligand, or was on Mo or a silicide.", "In all 26 whole reactions that were checked against tabulated enthalpies (of metal halides, carbonyls and RuO₄), all four methods put the way from the gaseous precursor to the film too far uphill, by a mean 1.6 to 1.9 eV a molecule (47% to 57% of the mean size). Their spread doesn't show this error, and how it's shared among the steps is unknown.", "That check is of clean faces. Among spectators only two values were checked, water's binding among O on Ru and CO's barrier to burning among O on Rh (with 0.44 of a layer, against the measured 0.5), and the mean absolute error was 0.18 eV (20% of the mean size) in rev-vdW-DF2, 0.33 (37%) in r²SCAN+rVV10, 0.18 (21%) in optB88-vdW and 0.27 (30%) in RPBE. These are too few for a pass.", "A lower arrangement may exist. A fragment that is no step's reactant has seldom had such a start.", "Of 161 random states and tops on covered faces, a search twice as long from another seed found one lower by over 0.1 eV for 29 (18%), by 1.12 eV at most, and only a higher one for 25. It found one for 1 of the 2 that had none.", "In 14 random cases with no spin in the narrower cells, VASP's r²SCAN+rVV10 gave the saddles' heights over their two ends within 0.008 eV of this program's on average (1.0% of their mean size), and 0.04 eV at worst."], "outcome": "The top is a saddle that was converged on DFT's forces, with a negative curvature along its mode. DFT relaxations from its two sides gave the structures before and after it. Those could stop at 0.05 eV/Å, so either may be a shelf and no true minimum.", "top_above_the_reactants_eV": {"covered": {"rev-vdW-DF2": 1.23, "r²SCAN+rVV10": 1.2, "optB88-vdW": 1.31, "RPBE": 1.67, "range": "0.47 eV, 35% of their mean size (0.11 eV without RPBE)"}, "clean": {"rev-vdW-DF2": 0.21, "r²SCAN+rVV10": 0.16, "optB88-vdW": 0.25, "RPBE": 0.3}}, "top_above_the_free_molecule_eV": {"covered": {"rev-vdW-DF2": 0.36, "r²SCAN+rVV10": 0.28, "optB88-vdW": 0.26, "RPBE": 2.12, "range": "1.86 eV, 246% of their mean size (0.10 eV without RPBE)", "signs": "agree"}, "clean": {"rev-vdW-DF2": -0.86, "r²SCAN+rVV10": -0.99, "optB88-vdW": -0.86, "RPBE": 0.1}}, "top_above_the_products_eV": {"covered": {"rev-vdW-DF2": 1.34, "r²SCAN+rVV10": 1.33, "optB88-vdW": 1.33, "RPBE": 1.5, "range": "0.17 eV, 12% of their mean size (0.01 eV without RPBE)"}, "clean": {"rev-vdW-DF2": 0.57, "r²SCAN+rVV10": 0.58, "optB88-vdW": 0.56, "RPBE": 0.58}}, "reaction_energy_eV": {"covered": {"rev-vdW-DF2": -0.11, "r²SCAN+rVV10": -0.13, "optB88-vdW": -0.02, "RPBE": 0.17, "range": "0.30 eV, 279% of their mean size (0.11 eV without RPBE)", "signs": "differ, but only by RPBE's"}, "clean": {"rev-vdW-DF2": -0.35, "r²SCAN+rVV10": -0.42, "optB88-vdW": -0.3, "RPBE": -0.28}}, "rise_of_the_top_from_the_clean_face_eV": {"rev-vdW-DF2": 1.22, "r²SCAN+rVV10": 1.27, "optB88-vdW": 1.11, "RPBE": 2.02, "range": "0.91 eV, 65% of their mean size (0.16 eV without RPBE)", "signs": "agree"}, "rates": {"about": "By transition-state theory, at kT/h over the highest in free energy of the top and the two sides, with no tunnelling, diffusion or count of equivalent paths. Where two fragments meet, a constant is per site, and is to be multiplied by both coverages. The adsorbate's atoms vibrate harmonically on a rigid slab, with imaginary modes and those under 50 cm⁻¹ raised to that, which understates the entropy of what is loosely bound. They leave out the layer's own vibrations and the entropy of its arrangements.", "°C": [200, 300, 400], "forward": {"rev-vdW-DF2_zero_point_change_to_the_top_eV": 0.01, "rev-vdW-DF2_prefactor_over_the_top_at_300_°C_per_s": "1.2e+12", "log10_rate_constant_per_s": {"rev-vdW-DF2": [-1.2, 1.1, 2.7], "r²SCAN+rVV10": [-0.8, 1.4, 3.0], "optB88-vdW": [-2.0, 0.4, 2.1], "RPBE": [-5.9, -2.8, -0.6], "range": [5.1, 4.2, 3.6], "range_without_RPBE": [1.2, 1.0, 0.9]}}, "backward": {"rev-vdW-DF2_zero_point_change_to_the_top_eV": 0.0, "rev-vdW-DF2_prefactor_over_the_top_at_300_°C_per_s": "6.7e+12", "log10_rate_constant_per_s": {"rev-vdW-DF2": [-1.4, 1.1, 2.8], "r²SCAN+rVV10": [-1.3, 1.2, 2.9], "optB88-vdW": [-1.3, 1.2, 2.9], "RPBE": [-3.2, -0.4, 1.6], "range": [1.9, 1.6, 1.3], "range_without_RPBE": [0.1, 0.1, 0.1]}}, "from_the_gas": {"about": "Of an ideal gas that is trapped at every collision, and then either leaves or takes this step, on 15 sites a nm². It assumes a free way to where the path begins, which may be a ready hole in the layer, so the real chance may be orders of magnitude lower.", "collisions_per_site_and_s_at_10_Pa": [9500.0, 8600.0, 8000.0], "log10_chance_per_collision_if_the_way_in_is_free": {"rev-vdW-DF2": [-11.7, -10.8, -10.2], "r²SCAN+rVV10": [-10.7, -10.0, -9.5], "optB88-vdW": [-10.5, -9.9, -9.4], "RPBE": [-30.4, -26.2, -23.3], "range": [19.9, 16.3, 13.9], "range_without_RPBE": [1.2, 0.9, 0.8]}}}, "in_rev-vdW-DF2": {"apart": {"Al(CH3)3*": "C to 1 Sc; H to 1 Sc (×2); Al to a spectator's N", "Al(CH3)2*": "Al to 2 Al and 1 Sc; C to 1 Sc; H to 1 Sc; Al to a spectator's N", "CH3*": "C to 1 Al and 1 Sc; H to 1 Sc"}, "along_the_path": {"before": {"eV_against_the_top_on_the_structures_mesh": -1.1, "parting_Al1–C10_Å": 2.01, "bonded": "C to 1 Sc; Al to a spectator's N"}, "top": {"eV_against_the_top_on_the_structures_mesh": 0.0, "parting_Al1–C10_Å": 2.9, "bonded": "C to 1 Al and 1 Sc; H to 1 Sc; Al to a spectator's N"}, "after": {"eV_against_the_top_on_the_structures_mesh": -0.11, "parting_Al1–C10_Å": 3.36, "bonded": "Al to 2 Al; C to 1 Al and 1 Sc; H to 1 Sc; Al to a spectator's N"}}, "at_the_top": {"bonds_to_the_slab_Å": {"C10–Al(s)": [2.28], "C10–Sc(s)": [2.45], "H12–Sc(s)": [2.13]}, "own_bonds_Å": {"Al1–C2": 1.97, "Al1–C6": 1.97}, "bader_charge_e": -0.01, "bader_charges_e": {"Al1": 2.23, "C2": -0.71, "C6": -0.7, "C10": -0.63}, "work_function_eV": {"the_layer_alone": 3.33, "with_it": 2.94}, "wavenumbers_cm-1": "78 95 121 148 164 174 190 203 209 252 290 319 366 552 571 612 620 666 673 706 783 1156 1173 1180 1314 1394 1401 1402 1413 1433 2661 2909 2920 2961 2981 2991 3014 3034 3048", "to_the_nearest_spectators_Å": ["Al1–N(l) 1.92", "H7–H(l) 2.08", "H11–H(l) 2.10"], "structure_Å": "Al1 0.00 0.00 3.31; C2 -1.59 -0.86 4.10; H3 -2.26 -0.12 4.56; H4 -1.20 -1.49 4.92; H5 -2.19 -1.50 3.45; C6 0.84 1.35 4.47; H7 1.62 1.97 4.01; H8 1.30 0.84 5.34; H9 0.07 2.03 4.87; C10 -0.76 2.30 1.72; H11 -0.45 3.05 2.47; H12 0.15 1.64 1.63; H13 -1.60 1.72 2.14; Sc(s) -0.07 1.45 -0.47; Al(s) -1.37 3.85 0.16; N(l) 1.23 -1.25 2.54; H(l) 3.34 1.99 2.84; H(l) -0.75 4.98 3.23"}}, "notes": ["Al(CH3)3* is bound differently on the clean face (Al to 2 Al and 1 Sc; C to 1 Sc; H to 1 Sc), so the two faces' values are of unlike states.", "The two faces' tops are bound in unlike ways, so their difference includes a change of path.", "In RPBE the reactant lies above the free molecule at this structure, so barriers and rates from that state mean little there."], "doubts": ["Some of these results are doubtful; see the notes after them."], "notes_on_the_results": {"doubts": ["Al(CH3)3*, with the layer, moves an atom of the slab by about 0.87 Å, so it doesn't simply lie on the face as that was cut.", "On a rigid slab the saddle has no imaginary mode, so its lowest one is left out of the rates.", "In rev-vdW-DF2 the minimum just after the top is shallow, and lies about 1.23 eV above the products' own states. The way on from there wasn't followed, so the barrier may be too low."]}, "run_times": ["a search for a fragment's layers with the learned potential PET-MAD (172 atoms): 4,775 s on 16 vCPUs (AMD EPYC).", "anneals by molecular dynamics, and relaxations with a learned potential, and not DFT (109 atoms): 135 s on one shared H100.", "relaxations with a learned potential, and not DFT (109 atoms): 2 s on one shared H100.", "rev-vdW-DF2 relaxation of a slab in our DFT code, 5 runs (109 atoms): 115 to 211 s each on 16 vCPUs (AMD EPYC).", "rev-vdW-DF2 single point on a slab in our DFT code, with a search for lower electronic states, 4 runs (109 to 122 atoms): 30 to 265 s each on 16 vCPUs (AMD EPYC, Intel Xeon).", "a search for a fragment's poses with the learned potential PET-MAD (77 atoms): 816 s on 16 vCPUs (AMD EPYC).", "a search for a step's saddles with the learned potential PET-MAD, 2 runs (77 to 122 atoms): 1,396 to 2,936 s each on 16 vCPUs (AMD EPYC).", "a search for a fragment's poses among spectators with the learned potential PET-MAD (122 atoms): 668 s on 16 vCPUs (AMD EPYC).", "rev-vdW-DF2 search for a saddle and its ends in our DFT code, with the learned potential PET-MAD choosing the steps (122 atoms): 733 s on 16 vCPUs (AMD EPYC).", "r²SCAN+rVV10 single point on a slab in our DFT code, with a search for lower electronic states, 2 runs (109 to 122 atoms): 102 to 202 s each on 16 vCPUs (AMD EPYC, Intel Xeon).", "optB88-vdW single point on a slab in our DFT code, with a search for lower electronic states, 2 runs (109 to 122 atoms): 30 to 41 s each on 16 vCPUs (AMD EPYC).", "RPBE single point on a slab in our DFT code, with a search for lower electronic states, 2 runs (109 to 122 atoms): 29 to 30 s each on 16 vCPUs (AMD EPYC).", "rev-vdW-DF2 force constants of an adsorbate by finite differences in our DFT code, 3 runs (122 atoms): 317 to 2,053 s each on 16 vCPUs (AMD EPYC, Intel Xeon)."]}